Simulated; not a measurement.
{"formula": "BiSnSbO6", "space_group": "P-31c", "property": "refractive index and optical absorption", "method": {"name": "r²SCAN by independent particles, moved to HSE06's gap, without excitons, local fields, phonons or spin–orbit coupling", "program": "dft", "known_error": "In our tests on 54 crystals with direct gaps over 1.2 eV, it missed the refractive index measured below the gap by 3% on average, while Abbe numbers were about a quarter too high, and absorption near the edge was often only half the measured."}, "notes": ["If p, d or f levels of Bi and Sb form a band edge, spin–orbit coupling mixes them, which can shrink the spread between polarisations.", "The onsets share the error of HSE06's gap. In our tests on 56 compounds of Tl, Pb or Bi, HSE06 without spin–orbit coupling missed the measured gap by 0.5 eV on average, and was usually too wide.", "The remaining notes are on the crystal's structure and ground state.", "With spin–orbit coupling a gap in r²SCAN is usually too narrow, so it needn't be nearer the real one than the gap without."], "caution": "Some of these results are doubtful; see the notes after them.", "structure": {"cell": {"a": 5.359, "c": 9.925}, "sites": [["Bi", "2b", 0, 0, 0], ["Sn", "2c", "1/3", "2/3", 0.25], ["Sb", "2d", "2/3", "1/3", 0.25], ["O", "12i", 0.0104, 0.3699, 0.6395]], "relaxed_in": "r²SCAN", "starting_structure": "a calculated one from the Alexandria database"}, "values": {"refractive_index_at_long_wavelengths": 2.1, "electronic_permittivity": 4.39, "refractive_index_at_589_nm": 2.16, "refractive_index_at_589_nm_by_polarisation": {"across c": 2.17, "along c": 2.15}, "birefringence_at_long_wavelengths": 0.023, "birefringence_at_589_nm": 0.018, "abbe_number": 23, "onset_of_direct_absorption_at_1_per_μm_eV": 3.89, "onset_above_band_gap_eV": 0.45, "onset_of_direct_absorption_at_10_per_μm_eV": 4.46, "direct_absorption_at_589_nm_per_μm": 0, "efficiency_of_an_ideal_solar_cell_0.5_μm_thick_by_direct_absorption_percent": 0.1}, "ground_state": {"method": "r²SCAN", "program": "dft", "energy_above_hull_meV_per_atom": 29, "magnetic_order": "none"}, "notes_on_the_results": {"notes": ["Every transition is moved up by 0.70 eV, which makes the least direct gap 3.86 eV, as in HSE06. The band gap in HSE06 is 3.44 eV, and without phonons nothing is absorbed between the two.", "The transition across r²SCAN's least direct gap, at Γ, is allowed: its Kane energy 2|p|²/m is 2.30 eV, as a mean over polarisations (0.00 across c and 6.9 along c).", "Some polarisation reaches 1 per μm at 3.86 eV, and at 4.32 eV all of them do, a spread of 0.46 eV. By axis, it is first reached at 4.32 eV across c and 3.86 eV along c.", "Up to 11 eV, the mean ε₂, smoothed, has peaks of 5.4 at 6.4 eV and 4.6 at 7.3 eV.", "Spin–orbit coupling, which is left out, narrows the least direct gap by 0.45 eV, and may move the onsets by as much. A solar cell's efficiency could be far from this one.", "The remaining notes are on the crystal's structure and ground state.", "Without spin–orbit coupling, a wide gap in r²SCAN of an oxide of Bi is typically within about 10% of the measured edge of absorption."]}, "run_times": {"this_property": ["HSE06 single point with band energies (18 atoms, 48 k-points, bands at 1 k-point): 30 s on 16 vCPUs (AMD EPYC).", "r²SCAN single point with independent-particle optics, 2 runs (18 atoms, 75 k-points): 20 s (1 k-point for the optics, 29 empty bands) and 4.2 min (54 empty bands) on 4 vCPUs (AMD EPYC).", "Together these used 26 vCPU-minutes."]}}